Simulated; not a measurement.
{"formula": "La3MnAl3Si2", "space_group": "P-62m", "property": "Bader charges", "method": {"name": "r²SCAN, with Bader's analysis of the density", "program": "our DFT code", "known_error": "In our tests on over 100 crystals, our DFT code's and VASP's mean charges of an element differed by 0.01 e in the median, and by about 0.3 e at most, in perchlorates, where our DFT code's match a calculation with all the electrons."}, "notes": ["A Bader charge is not an oxidation state: in a salt it's usually smaller, and in an alloy it also counts how the atoms share the space.", "Our own script averages the atoms' charges, and gives any maximum of the density on a bond between two like atoms of a non-metal or metalloid to those atoms.", "Electrons between the atoms, as in an electride, count as an atom's unless the density has a maximum there.", "The remaining notes are on the crystal's structure and ground state.", "r²SCAN can give a metal moments that are too large, or that the real one lacks, and can choose the wrong order."], "values": {"mean_charges_e": {"La": 1.28, "Mn": -0.71, "Al": 0.17, "Si": -1.83}, "mean_basin_volumes_Å3": {"La": 22.6, "Mn": 20.6, "Al": 18.3, "Si": 28.8}}, "structure": {"cell": {"a": 7.221, "c": 4.452}, "sites": [["La", "3f", 0.4107, 0, 0], ["Mn", "1a", 0, 0, 0], ["Al", "3g", 0.767, 0, 0.5], ["Si", "2d", "1/3", "2/3", 0.5]], "relaxed_in": "r²SCAN", "starting_structure": "a calculated one from the Alexandria database"}, "ground_state": {"method": "r²SCAN", "program": "our DFT code", "energy_above_hull_meV_per_atom": 47, "magnetic_order": "antiferromagnetic"}, "run_times": {"this_property": ["Our DFT code, r²SCAN single point with Bader charges (18 atoms, 294 k-points, spin-polarised): 29 s on 16 vCPUs (AMD EPYC)."]}}